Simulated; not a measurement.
{"formula": "La2O3", "space_group": "P-3m1", "property": "self-trapping of a carrier as a small polaron", "of": {"carrier": "electron"}, "method": {"name": "r²SCAN supercell at one k-point, searched from several distortions in PBEsol, with the carrier's self-interaction avoided by taking its energy from an orbital of the distorted, neutral cell and its forces from a run with a twentieth of it, and corrected for the cell's size", "program": "VASP 6.6.1, with our DFT code for the permittivities, and pydefect 0.10.1 for the correction", "known_error": "In 34 cases in oxides and halides, of which only three were free holes, it agreed with measurement on whether a carrier traps itself."}, "notes": ["The remaining notes are on the crystal's structure and ground state.", "The gap in r²SCAN is typically 20 to 30% too narrow, by our tests."], "caution": "Some of these results are doubtful; see the notes after them.", "values": {"trapping_energy_eV": null}, "structure": {"cell": {"a": 3.935, "c": 6.126}, "sites": [["La", "2d", "1/3", "2/3", 0.2461], ["O", "1a", 0, 0, 0], ["O", "2d", "1/3", "2/3", 0.6461]], "relaxed_in": "r²SCAN", "starting_structure": "a calculated one from the Materials Project"}, "ground_state": {"method": "r²SCAN", "program": "our DFT code", "energy_above_hull_meV_per_atom": 0, "magnetic_order": "none"}, "notes_on_the_results": {"notes": ["The supercell has 60 atoms, and its images lie 10.0 Å apart. In that cell, at one mean-value k-point, away from Γ, VASP relaxed two starting distortions with PBEsol, and then with r²SCAN the lowest that stayed localised. In r²SCAN, at that k-point, the undistorted cell's lowest empty orbital is 83% on La and 17% on O, counting only what lies within spheres about the atoms, which would miss much of it if it is s-like. The electron's level is the energy of the lowest empty orbital of the distorted, neutral cell.", "Self-trapping energy: not settled, since the electron is bound by 0.39 eV on La, whose empty 4f levels r²SCAN puts too low, so neither the site nor the energy can be trusted.", "In the lowest state whose relaxation finished in r²SCAN, the electron traps itself and gains 0.39 eV over a free one at the conduction-band bottom, and its level lies 1.27 eV below that edge. But little of this electron lies on any one atom. Beside defects, such electrons came out up to 1 eV deeper than in HSE06, so it may really be free. In this small cell the electron is on the verge of spreading out, so these numbers are for the lowest-energy structure in which it stayed localised. The true polaron may be a little wider, with a slightly different energy, and its level's depth is less certain than usual. These numbers, and the structure below, are only for information and may be wrong.", "11% of its orbital is on one La, with 52% in all on five more La, up to 5.4 Å away. The first La's 7 bonds to O, of 2.37 to 2.73 Å, change by between −0.02 and +0.11 Å.", "These energies already include pydefect's correction for the cell's small size, mostly for the ions' polarisation beyond it. It lowers the electron's energy by 0.36 eV and deepens its level by 0.72 eV, but those parts depend on the supercell. The correction uses a high-frequency permittivity of 4.4 to 4.5 by axis, and a static permittivity of 26 to 27 by axis."]}, "run_times": {"this_property": ["Our DFT code, r²SCAN single point (5 atoms, 144 k-points): 5 s on 4 vCPUs (AMD EPYC).", "Our DFT code, r²SCAN DFPT Γ-point phonons, permittivity and Born charges with their ground state (5 atoms, 144 k-points, further k-points of its own for the field's response): 17 s on 4 vCPUs (AMD EPYC).", "pydefect, finite-size charge corrections, 3 runs: 4 to 5 s each on 4 vCPUs (Intel Xeon), summing to 14 s."]}}